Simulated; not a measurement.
{"formula": "La6CrGe2S14", "space_group": "P1", "property": "phonon spectrum", "method": {"name": "harmonic phonons by finite displacements in r²SCAN", "program": "The DFT code for the forces and phonopy 4.13 for the interpolation, with our own scripts for the force constants and sums", "known_error": "In our tests of r²SCAN on magnetic insulators, mostly with a U, the highest optical frequency at Γ, without any longitudinal shift, was typically 1% from the measured one and at worst 35% (17 crystals), and the entropy, which lacks the spins' part, up to 22% too low (4)."}, "notes": ["The force constants are from frozen waves at 8 distinct wavevectors, on a superlattice that is at least 11 Å across.", "The LO–TO splitting is from Born charges and ε∞ found by perturbation theory with PBEsol+U, on the crystal as relaxed in PBEsol+U, with a U of 2.8 eV on Cr, so the longitudinal modes and the highest frequency are less sure than the rest.", "The optical frequencies at Γ are without the shift of the longitudinal modes.", "The sums over the modes are given whether or not the crystal survives to each temperature, and leave out anharmonicity, thermal expansion and the spins' part.", "An instability between the calculated wavevectors could be missed, as could a weak one to a uniform strain.", "The Debye temperature is that of a Debye spectrum with the same mean frequency, and can lie far from the usual one, which rests on the sound waves.", "The dispersion's lines are in the reciprocal axes of the conventional cell, and run from Γ up to the wave that doubles the primitive cell. A point with * is interpolated, which is least sure for the lowest branches, and can make a real mode imaginary. At ζ = 0 the longitudinal modes have their shift for that direction.", "Wavevectors q are in the reciprocal axes of the conventional cell.", "The remaining notes are on the crystal's structure and ground state.", "r²SCAN can choose the wrong magnetic order, or give one to a crystal that really has none."], "caution": "The crystal's structure or ground state is in some doubt; see the notes after the results.", "structure": {"cell": {"a": 5.85, "b": 10.272, "c": 10.402, "alpha": 119.22, "beta": 90.44, "gamma": 90.03}, "sites": [["La", "1a", 0, 0, 0], ["La", "1a", 0.0014, 0.4138, 0.512], ["La", "1a", 0.0048, 0.8901, 0.409], ["La", "1a", 0.4951, 0.123, 0.7645], ["La", "1a", 0.4971, 0.6466, 0.8694], ["La", "1a", 0.5004, 0.5331, 0.2759], ["Cr", "1a", 0.7343, 0.7674, 0.6369], ["Ge", "1a", 0.0792, 0.4373, 0.9708], ["Ge", "1a", 0.587, 0.0988, 0.3058], ["S", "1a", 0.2143, 0.1021, 0.3088], ["S", "1a", 0.2259, 0.3582, 0.7474], ["S", "1a", 0.2292, 0.2863, 0.0451], ["S", "1a", 0.2288, 0.6631, 0.1139], ["S", "1a", 0.4853, 0.937, 0.8973], ["S", "1a", 0.5051, 0.8471, 0.4843], ["S", "1a", 0.5072, 0.5332, 0.5561], ["S", "1a", 0.707, 0.4335, 0.968], ["S", "1a", 0.7331, 0.8731, 0.1637], ["S", "1a", 0.7343, 0.2473, 0.2279], ["S", "1a", 0.7352, 0.1791, 0.5296], ["S", "1a", 0.963, 0.0017, 0.7235], ["S", "1a", 0.9635, 0.6853, 0.7889], ["S", "1a", 0.9833, 0.6, 0.3789]], "relaxed_in": "r²SCAN", "starting_structure": "a calculated one from the Materials Project"}, "values": {"has_imaginary_modes": false, "highest_frequency_cm-1": 433, "optical_frequencies_at_gamma_cm-1": [53, 66, 72, 74, 78, 80, 84, 86, 87, 98, 104, 105, 106, 107, 114, 116, 119, 122, 124, 128, 139, 140, 145, 150, 154, 157, 158, 164, 168, 170, 175, 177, 179, 184, 189, 195, 203, 204, 207, 208, 209, 211, 214, 230, 238, 244, 247, 249, 255, 256, 258, 262, 263, 271, 285, 286, 295, 298, 361, 363, 368, 373, 384, 386, 423, 426], "highest_longitudinal_frequency_at_gamma_cm-1": 433, "frequencies_at_zone_boundary_cm-1": {"q = (0, 1/2, 0)": [40, 43, 49, 53, 64, 68, 73, 77, 82, 86, 88, 91, 93, 96, 100, 104, 106, 109, 114, 118, 123, 126, 130, 137, 142, 145, 147, 156, 159, 162, 165, 170, 172, 172, 175, 177, 188, 193, 197, 202, 205, 207, 208, 210, 213, 217, 230, 242, 244, 246, 247, 256, 259, 260, 265, 273, 284, 288, 292, 295, 306, 361, 363, 370, 383, 386, 390, 423, 426], "q = (0, 0, 1/2)": [42, 43, 49, 51, 67, 70, 75, 78, 79, 85, 86, 89, 93, 95, 100, 101, 106, 108, 114, 122, 124, 125, 130, 138, 142, 144, 148, 156, 159, 163, 168, 172, 173, 174, 176, 180, 185, 191, 194, 201, 206, 206, 209, 210, 212, 218, 231, 240, 245, 246, 249, 252, 257, 261, 266, 274, 284, 290, 293, 295, 303, 361, 363, 374, 379, 386, 388, 423, 426], "q = (0, 1/2, 1/2)": [43, 44, 49, 52, 62, 67, 72, 77, 81, 85, 88, 89, 94, 96, 102, 104, 106, 111, 113, 117, 122, 123, 131, 138, 144, 148, 149, 152, 158, 166, 167, 168, 172, 174, 175, 178, 189, 191, 197, 200, 205, 207, 208, 210, 211, 217, 230, 242, 243, 245, 251, 255, 259, 260, 264, 275, 283, 288, 293, 295, 307, 361, 363, 368, 382, 387, 390, 423, 426], "q = (1/2, 1/2, 0)": [58, 60, 63, 68, 71, 73, 74, 77, 80, 84, 87, 89, 95, 98, 105, 110, 112, 118, 120, 121, 126, 127, 135, 136, 140, 146, 150, 153, 155, 160, 164, 166, 169, 171, 178, 185, 187, 191, 193, 198, 204, 211, 212, 214, 217, 225, 235, 240, 241, 245, 249, 255, 262, 264, 266, 272, 280, 287, 290, 298, 299, 363, 364, 372, 378, 380, 380, 428, 430], "q = (1/2, 0, 1/2)": [58, 63, 66, 69, 70, 71, 73, 77, 79, 84, 87, 92, 96, 99, 102, 106, 113, 117, 119, 120, 123, 125, 134, 137, 140, 148, 150, 156, 158, 160, 163, 166, 170, 170, 178, 184, 186, 192, 194, 195, 204, 211, 214, 215, 217, 223, 236, 242, 243, 246, 248, 255, 256, 262, 267, 275, 281, 287, 291, 297, 298, 363, 364, 372, 378, 380, 380, 428, 430], "q = (1/2, 0, 0)": [59, 61, 64, 67, 73, 74, 77, 79, 81, 83, 83, 89, 98, 100, 101, 103, 105, 117, 121, 124, 125, 126, 127, 137, 138, 150, 153, 156, 159, 162, 163, 165, 166, 172, 180, 185, 189, 190, 193, 194, 201, 213, 215, 216, 219, 220, 238, 240, 243, 249, 254, 258, 260, 263, 265, 270, 278, 286, 288, 297, 298, 363, 364, 371, 377, 379, 380, 428, 430], "q = (1/2, 1/2, 1/2)": [60, 60, 63, 67, 69, 72, 75, 77, 82, 84, 86, 88, 95, 98, 100, 109, 112, 118, 121, 124, 125, 127, 134, 138, 138, 146, 147, 155, 156, 158, 165, 167, 168, 174, 177, 186, 188, 191, 192, 196, 206, 211, 213, 215, 217, 223, 235, 238, 243, 246, 253, 256, 258, 261, 267, 272, 280, 287, 291, 297, 298, 363, 364, 371, 378, 380, 380, 428, 430]}, "dispersion_cm-1": {"(ζ, 0, 0)": {"ζ = 0": [0, 0, 0, 54, 66, 72, 74, 78, 80, 84, 86, 87, 98, 104, 106, 107, 108, 114, 116, 119, 123, 124, 137, 140, 143, 146, 152, 157, 158, 161, 164, 168, 170, 177, 179, 184, 189, 191, 197, 203, 204, 207, 208, 209, 211, 215, 234, 238, 247, 248, 251, 256, 257, 262, 263, 270, 279, 285, 286, 296, 299, 361, 363, 368, 373, 383, 386, 425, 433], "ζ = 1/4*": [37, 41, 60, 63, 67, 69, 72, 77, 79, 82, 85, 91, 96, 101, 103, 105, 111, 116, 120, 123, 126, 127, 135, 138, 141, 146, 152, 155, 158, 160, 163, 167, 169, 172, 176, 186, 189, 190, 195, 198, 205, 209, 210, 213, 216, 218, 236, 239, 244, 250, 253, 256, 257, 261, 268, 269, 277, 283, 293, 294, 297, 361, 364, 369, 375, 381, 384, 426, 432], "ζ = 1/2": [59, 61, 64, 67, 73, 74, 77, 79, 81, 83, 83, 89, 98, 100, 101, 103, 105, 117, 121, 124, 125, 126, 127, 137, 138, 150, 153, 156, 159, 162, 163, 165, 166, 172, 180, 185, 189, 190, 193, 194, 201, 213, 215, 216, 219, 220, 238, 240, 243, 249, 254, 258, 260, 263, 265, 270, 278, 286, 288, 297, 298, 363, 364, 371, 377, 379, 380, 428, 430]}, "(0, ζ, 0)": {"ζ = 0": [0, 0, 0, 53, 67, 72, 74, 78, 81, 84, 86, 87, 98, 105, 105, 106, 107, 114, 117, 119, 122, 124, 128, 140, 142, 146, 152, 156, 158, 162, 166, 169, 171, 175, 177, 180, 184, 189, 195, 203, 206, 207, 208, 210, 211, 214, 230, 243, 246, 247, 255, 256, 258, 259, 263, 271, 281, 285, 286, 297, 307, 361, 363, 369, 383, 384, 387, 423, 426], "ζ = 1/4*": [24, 26, 42, 54, 65, 69, 71, 76, 80, 83, 89, 90, 97, 102, 103, 105, 106, 114, 116, 118, 122, 124, 129, 139, 142, 144, 152, 154, 158, 162, 166, 170, 172, 174, 176, 178, 186, 191, 195, 203, 206, 207, 208, 210, 213, 216, 230, 243, 244, 247, 252, 256, 258, 261, 264, 271, 283, 286, 289, 296, 307, 361, 363, 369, 383, 385, 388, 423, 426], "ζ = 1/2": [40, 43, 49, 53, 64, 68, 73, 77, 82, 86, 88, 91, 93, 96, 100, 104, 106, 109, 114, 118, 123, 126, 130, 137, 142, 145, 147, 156, 159, 162, 165, 170, 172, 172, 175, 177, 188, 193, 197, 202, 205, 207, 208, 210, 213, 217, 230, 242, 244, 246, 247, 256, 259, 260, 265, 273, 284, 288, 292, 295, 306, 361, 363, 370, 383, 386, 390, 423, 426]}, "(0, 0, ζ)": {"ζ = 0": [0, 0, 0, 53, 69, 72, 74, 78, 80, 84, 86, 87, 98, 104, 105, 106, 107, 114, 118, 119, 122, 124, 128, 139, 141, 145, 152, 156, 158, 160, 168, 170, 174, 176, 178, 181, 184, 189, 195, 203, 205, 207, 208, 210, 211, 215, 230, 238, 244, 247, 255, 256, 258, 262, 263, 271, 283, 285, 286, 298, 303, 361, 363, 373, 379, 385, 387, 423, 426], "ζ = 1/4*": [24, 26, 42, 53, 66, 70, 72, 77, 80, 82, 88, 90, 97, 101, 103, 105, 107, 110, 116, 119, 123, 125, 128, 140, 141, 143, 152, 154, 159, 161, 169, 171, 173, 176, 177, 180, 184, 190, 195, 202, 205, 207, 209, 211, 211, 216, 230, 239, 244, 247, 253, 255, 257, 261, 265, 272, 284, 287, 289, 297, 303, 361, 363, 373, 379, 386, 388, 423, 426], "ζ = 1/2": [42, 43, 49, 51, 67, 70, 75, 78, 79, 85, 86, 89, 93, 95, 100, 101, 106, 108, 114, 122, 124, 125, 130, 138, 142, 144, 148, 156, 159, 163, 168, 172, 173, 174, 176, 180, 185, 191, 194, 201, 206, 206, 209, 210, 212, 218, 231, 240, 245, 246, 249, 252, 257, 261, 266, 274, 284, 290, 293, 295, 303, 361, 363, 374, 379, 386, 388, 423, 426]}}, "density_of_states": {"bin_width_cm-1": 25, "percent_of_modes": [0, 2, 8, 10, 11, 8, 11, 8, 9, 6, 8, 7, 1, 0, 4, 4, 0, 2]}, "mean_frequency_cm-1": 193, "mean_frequency_by_element_cm-1": {"La": 108, "Cr": 162, "Ge": 213, "S": 228}, "debye_temperature_of_the_mean_frequency_K": 370, "widest_gap_cm-1": 52, "branch_groups": [{"branches": 61, "range_cm-1": [0, 309], "kinetic_energy_percent": {"S": 59, "La": 29}}, {"branches": 6, "range_cm-1": [361, 390], "kinetic_energy_percent": {"S": 78, "Ge": 21}}, {"branches": 2, "range_cm-1": [423, 433], "kinetic_energy_percent": {"S": 70, "Ge": 30}}], "zero_point_energy_meV_per_atom": 35.8, "vibrational_free_energy_meV_per_atom": {"50 K": 35, "100 K": 32, "200 K": 14, "298 K": -13, "600 K": -140, "1000 K": -368}, "vibrational_entropy_J_per_K_mol_atoms": {"50 K": 3.2, "100 K": 10.3, "200 K": 22.7, "298 K": 31.4, "600 K": 48.1, "1000 K": 60.6}, "isochoric_heat_capacity_J_per_K_mol_atoms": {"50 K": 6.4, "100 K": 14.3, "200 K": 20.9, "298 K": 22.9, "600 K": 24.4, "1000 K": 24.7}, "isochoric_specific_heat_at_298_K_J_per_g_K": 0.356, "mean_on_site_force_constant_N_per_m": {"La": 114, "Cr": 97, "Ge": 267, "S": 113}, "rms_displacement_along_one_axis_at_298_K_Å": {"La": 0.09, "Cr": 0.112, "Ge": 0.087, "S": 0.096}, "rms_displacement_along_one_axis_at_0_K_Å": {"La": 0.037, "Cr": 0.051, "Ge": 0.04, "S": 0.053}, "rms_displacement_by_axis_at_298_K_Å": {"La": {"a": 0.093, "b": 0.089, "c": 0.088}, "Cr": {"a": 0.126, "b": 0.086, "c": 0.108}, "Ge": {"a": 0.077, "b": 0.09, "c": 0.092}, "S": {"a": 0.096, "b": 0.095, "c": 0.097}}}, "ground_state": {"method": "r²SCAN", "program": "dft", "energy_above_hull_meV_per_atom": 0, "magnetic_order": "antiferromagnetic"}, "notes_on_the_results": {"notes": ["The zone's boundary is listed only where a wave doubles the cell. The softest mode there has 70% of its kinetic energy on La and 21% on S. La moves furthest.", "The forces are those of its calculated antiferromagnetic order at 0 K.", "The remaining notes are on the crystal's structure and ground state.", "The crystal's relaxation began in space group P3 with 23 atoms in the primitive cell, and didn't keep that symmetry.", "Without a U, the gap in r²SCAN of a compound with moments on an open d shell can be several times too narrow."]}, "run_times": {"this_property": ["r²SCAN single point, 622 runs (spin-polarised): from 69 s (46 atoms, 48 k-points) to 9.8 min (92 atoms, 24 k-points) on 16 vCPUs, summing to 30 h.", "PBEsol+U single point, 3 runs (46 atoms, spin-polarised): from 19 s (12 k-points) to 68 s (48 k-points) on 16 vCPUs (AMD EPYC), summing to 2.0 min.", "PBEsol+U search for the lowest filling of the orbitals (46 atoms, 4 k-points, spin-polarised, light settings): 5.3 min on 4 vCPUs (AMD EPYC).", "PBEsol+U relaxation (46 atoms, 12 k-points, spin-polarised, 8 steps): 1.7 min on 16 vCPUs (AMD EPYC).", "PBEsol+U single point with band energies, 3 runs (46 atoms, 48 k-points, spin-polarised): from 1.8 min (bands at 15 k-points) to 6.9 min (bands at 105 k-points) on 16 vCPUs (AMD EPYC), summing to 12 min.", "PBEsol+U DFPT permittivity and Born charges with their ground state (46 atoms, 3×3×3 k-mesh, further k-points of its own for the field's response, spin-polarised): 6.2 min on 16 vCPUs (AMD EPYC).", "phonopy, phonon spectrum and thermal properties from given force constants (23 atoms): 7 s on 4 vCPUs (AMD EPYC).", "phonopy, phonon density of states from given force constants (23 atoms): 3 s on 4 vCPUs (AMD EPYC).", "phonopy, phonon dispersion from given force constants (23 atoms): 2 s on 4 vCPUs (AMD EPYC).", "Together these used 493 vCPU-hours."]}}